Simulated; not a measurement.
{"formula": "ZnGeO3", "space_group": "R3c", "property": "point defect", "of": {"defect": "O vacancy"}, "method": {"name": "r²SCAN supercell at one k-point, searched from several starting structures in PBEsol, corrected for its size, and set against HSE06's band edges", "program": "VASP 6.6.1, with our DFT code for the band edges and the permittivity, and pydefect 0.10.1 for the correction", "known_error": "Seven anion vacancies' levels were 0.6 eV from measured ones on average; formation energies were 0.5 eV off for Schottky and Frenkel pairs, nearly all in halides, and a like calculation of neutral oxygen vacancies was 0.8 eV off."}, "notes": ["Charges from +2 to 0 were calculated, in a supercell of 80 atoms whose images lie 10.0 Å apart. There, at one mean-value k-point, away from Γ, VASP relaxed seven defect structures with PBEsol, and then, with r²SCAN, the best at each charge that the defect held. A relaxation stops, often at its first step in the second functional, once it is predicted to gain under 4 meV more in the first or 8 meV in the second, and that gain is counted. One that runs out of steps may have up to 50 meV left. The size correction (after Kumagai and Oba) uses a static permittivity of 14 to 26 by axis.", "The remaining notes are on the crystal's structure and ground state.", "The gap of an oxide of Zn, Cd, In or tetravalent Sn in r²SCAN is often half the real one."], "caution": "Some of these results are doubtful; see the notes after them.", "values": {"host_band_gap_eV": 3.68, "stable_charges": [2, 0], "further_charges_may_be_stable": true, "transition_levels": [{"charges": "+2/0", "above_valence_band_eV": 2.73, "below_conduction_band_eV": 0.94}], "formation_energy_with_fermi_level_at_valence_band_top_eV": {"+2": -3.54, "+1": -0.69, "0": 1.93}, "formation_energy_with_fermi_level_in_mid_gap_eV": 0.13, "growth_for_these_energies": {"favours_the_defect": "most", "chemical_potentials_from_elements_at_0_K_eV": {"O": -2.73}, "in_equilibrium_with": ["the phases into which the crystal would decompose, in its place", "elemental Ge", "solid GeO₂ from the Materials Project"]}, "opposite_growth": {"chemical_potentials_from_elements_at_0_K_eV": {"O": -1.1}, "in_equilibrium_with": ["the phases into which the crystal would decompose, in its place", "O₂ gas at 1000 K and 1 bar"], "adds_to_formation_energy_eV": 1.63}, "capture_of_a_carrier": {"charge_before": 0, "captures": "hole", "zero_phonon_line_eV": 2.61, "relaxation_energy_eV": 1.29, "mean_phonon_energy_meV": 42, "huang_rhys_factor": 30.6, "classical_barrier_to_nonradiative_capture_eV": 0.34, "emission_peak_if_radiative_eV": 1.32, "emission_width_at_300_K_eV": 0.67}}, "structure": {"cell": {"a": 5.016, "c": 13.051}, "sites": [["Zn", "6a", 0, 0, 0], ["Ge", "6a", 0, 0, 0.2238], ["O", "18b", 0.0542, 0.345, 0.2967]], "relaxed_in": "r²SCAN", "starting_structure": "a calculated one from the Open Quantum Materials Database"}, "ground_state": {"method": "r²SCAN", "program": "our DFT code", "energy_above_hull_meV_per_atom": 81, "magnetic_order": "none"}, "notes_on_the_results": {"notes": ["Aligned by the mean electrostatic potential, HSE06's valence-band top lies 0.96 eV below r²SCAN's, and its conduction-band bottom 0.30 eV above r²SCAN's, whose gap is 2.42 eV with the supercell's settings. Unless it is said below, a deep level stays put while those edges move, so its depth changes by that edge's shift.", "The level (+2/0) takes more than one electron at once (negative U), and there the charge +1 lies 0.12 eV higher.", "At a charge of +2, its 2 nearest Ge (at first 1.87 to 1.95 Å away) move about 0.25 Å outwards, and its 2 nearest Zn (at first 1.97 to 2.28 Å away) move about 0.15 Å outwards. At a charge of 0, its 2 nearest Ge (at first 1.87 to 1.95 Å away) move by up to 0.1 Å outwards and 0.3 Å inwards, and its 2 nearest Zn (at first 1.97 to 2.28 Å away) move by up to 0.1 Å outwards and 0.2 Å inwards.", "These energies put the crystal 81 meV per atom above its competing phases of other formulas, so it is taken as level with them, which narrows the chemical potentials' range or fixes them.", "At a charge of 0 the defect can capture a hole from the valence-band top, which frees 2.61 eV. The atoms then move, by 3.9 amu^½ Å in mass-weighted distance, and give 1.29 eV to phonons, so the emission peaks at 1.32 eV. Of that relaxation, 0.35 eV is the correction for the cell's size, mostly for the ions' polarisation beyond it. The motion and its forces are only those within the cell. By the forces that set off that motion, the phonons' mean energy is 42 meV, and so the Huang–Rhys factor is 31. That makes the band 0.55 eV wide at half its height in the cold, and 0.67 eV at 300 K. The two states' parabolas cross 0.34 eV up, which is the classical barrier to capture without light. Any error in HSE06's gap passes into these energies. This capture is at the level (+1/0), 2.61 eV above the valence-band top and 1.07 eV below the conduction-band bottom. That isn't among the levels above, since the state at a charge of +1 misses being stable by 0.12 eV where it comes nearest. In that state, with one unpaired electron and 39% of the atoms' spin on one Ge and one O, its 2 nearest Ge (at first 1.87 to 1.95 Å away) move about 0.1 Å outwards, and its 2 nearest Zn (at first 1.97 to 2.28 Å away) move about 0.05 Å outwards. Stiff modes rule the phonons' mean energy, so the Huang–Rhys factor is a lower bound. The hole is taken from its band's edge, though by this method it first traps itself in this crystal, by perhaps 0.29 eV, which would lower the zero-phonon line by as much. In our tests in GaN, this method's emission peaks were 0.15 to 0.9 eV too low.", "No run was made at a negative charge, since the search stops where PBEsol shows no level of the defect's own for more electrons, so such a state isn't ruled out.", "O₂ is taken as no richer than at 1000 K and 1 bar, and all else is at 0 K. With the Fermi level less than 1.77 eV above the valence-band top its energy is below zero, so it would form until it had pushed the Fermi level back. No growth is in equilibrium with so unstable a crystal. Its own atoms' chemical potentials are on average 0.08 eV higher than those that are used, and one element's may be many times that, which would shift the formation energies, but not the levels.", "HSE06 often makes so wide a gap too narrow, by a few tenths of an eV or, in the widest, by over 2 eV, so levels may lie further from one edge or both than is given, and one just inside the true gap may be missed. The edges' error also passes into the formation energies of charged states, and of those with a shallow or localised carrier.", "The remaining notes are on the crystal's structure and ground state.", "Another structure of this formula, one from the Materials Project in space group R-3, lies 65 meV per atom below the crystal."]}, "run_times": {"this_property": ["Our DFT code, r²SCAN single point (10 atoms, 98 k-points): 5 s on 4 vCPUs (Intel Xeon 6975P-C).", "Our DFT code, HSE06 single point (10 atoms, 98 k-points): 15 s on 16 vCPUs (AMD EPYC).", "Our DFT code, r²SCAN single point with band energies (10 atoms, 6×6×6 k-mesh, bands at 4 k-points): 7 s on 4 vCPUs (AMD EPYC).", "Our DFT code, r²SCAN DFPT Γ-point phonons, permittivity and Born charges with their ground state (10 atoms, 162 k-points, further k-points of its own for the field's response): 2.2 min on 4 vCPUs (AMD EPYC 7R43).", "pydefect, finite-size charge corrections, 8 runs: 2 s each on 4 vCPUs (Intel Xeon), summing to 16 s.", "Its runs, timed or not, include those on the perfect crystal, and any on an element, but not those behind its hull of competing phases."]}}